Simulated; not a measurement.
{"formula": "LiCuZrS3", "space_group": "P2_1/m", "property": "relaxed structure and formation energy", "method": {"name": "r²SCAN", "program": "dft", "known_error": "On compounds other than oxides and halides in our tests, it missed measured formation enthalpies by 0.06 eV per atom and volumes by 1.6% on average. Its competing phases and elements may have used any of our builds. Put on one zero, their energies agreed within 0.13 meV per atom in nine of ten, but about one magnetic run in fifty ended in another state."}, "notes": ["DFT took every step of the relaxation. No distortion of lower symmetry was looked for, except any that an order of spins or orbitals brings, so the crystal may be unstable against one.", "The hull is built from a list of measured and predicted phases of these elements, in the same method. Most of those were relaxed by a learned potential and then loosely by DFT, which in a few left the potential's cell as it was.", "In our tests the cohesive energies of 22 transition metals missed by 0.4 eV per atom on average, and a compound carries its elements' errors in proportion.", "A label such as S1 counts that element's sites, in the structure's order.", "The formation energy is relative to bcc Li, fcc Cu, ω-Zr (lower in r²SCAN than its usual form) and orthorhombic S₈.", "r²SCAN puts Cu's and Ag's filled d levels too high, so such a compound's gap is typically 0.6 to 1.1 eV too narrow, and can close."], "caution": "Some of these results are doubtful; see the notes after them.", "structure": {"cell": {"a": 7.561, "b": 3.503, "c": 8.082, "beta": 102.99}, "sites": [["Li", "2e", 0.1395, 0.25, 0.1626], ["Cu", "2e", 0.5941, 0.25, 0.5902], ["Zr", "2e", 0.6873, 0.25, 0.2334], ["S", "2e", 0.1026, 0.25, 0.8506], ["S", "2e", 0.2551, 0.25, 0.507], ["S", "2e", 0.5741, 0.25, 0.8647]], "relaxed_in": "r²SCAN", "before_relaxation": {"source": "a calculated one from the Alexandria database", "space_group": "P2_1/m", "cell": {"a": 7.6, "b": 3.511, "c": 8.122, "beta": 102.67}, "sites": [["Li", "2e", 0.1389, 0.25, 0.1645], ["Cu", "2e", 0.5946, 0.25, 0.5922], ["Zr", "2e", 0.6857, 0.25, 0.2339], ["S", "2e", 0.1046, 0.25, 0.8527], ["S", "2e", 0.2539, 0.25, 0.5076], ["S", "2e", 0.5743, 0.25, 0.8663]]}}, "values": {"formation_energy_eV_per_atom": -1.325, "energy_above_hull_meV_per_atom": 72, "cohesive_energy_eV_per_atom": 4.66, "band_gap_eV": 0.6, "gap_is_direct": false, "least_direct_gap_eV": 0.77, "density_g_per_cm3": 4.11, "volume_Å3_per_atom": 17.38, "magnetic_order": "none", "dimensions_of_bonding": 3, "is_polar": false, "nearest_neighbours_Å": {"Cu–S": 2.26, "Li–S": 2.47, "Zr–S": 2.56}, "neighbours": {"Li": "6 S at 2.47 to 2.83 Å [LiS₆ octahedron, uneven bonds, angles 76 to 97°]", "Cu": "4 S (1 at 2.26, 2 at 2.32 and 1 at 2.50 Å), 2 Cu at 2.51 Å, 2 Li at 3.05 Å and 3 Zr (1 at 3.12 and 2 at 3.31 Å)", "Zr": "7 S at 2.56 to 2.91 Å and 3 Cu (1 at 3.12 and 2 at 3.31 Å)", "S1": "3 Li (1 at 2.47 and 2 at 2.52 Å) and 2 Zr at 2.56 Å", "S2": "3 Cu (2 at 2.32 and 1 at 2.50 Å), 2 Zr at 2.69 Å and 1 Li at 2.72 Å", "S3": "1 Cu at 2.26 Å, 3 Zr (2 at 2.63 and 1 at 2.91 Å) and 2 Li at 2.83 Å"}, "shortest_distances_of_other_pairs_Å": {"Li–Li": 3.45, "Zr–Zr": 3.5, "Li–Zr": 3.59}, "lowest_mixture_of_other_formulas": [{"formula": "Cu2ZrS3", "space_group": "C2/m", "share_of_atoms": 0.5, "formation_energy_eV_per_atom": -1.032, "structure_is_by_analogy": true}, {"formula": "Li2ZrS3", "space_group": "C2/m", "share_of_atoms": 0.5, "formation_energy_eV_per_atom": -1.732, "structure_is_by_analogy": true}], "energy_above_that_mixture_meV_per_atom": 57, "lower_form_from_a_second_start": {"space_group": "P2_1/m", "cell": {"a": 7.097, "b": 3.444, "c": 8.99, "beta": 98.91}, "sites": [["Li", "2e", 0.1639, 0.25, 0.1278], ["Cu", "2e", 0.5959, 0.25, 0.583], ["Zr", "2e", 0.7035, 0.25, 0.268], ["S", "2e", 0.0951, 0.25, 0.8459], ["S", "2e", 0.2342, 0.25, 0.5062], ["S", "2e", 0.5613, 0.25, 0.8284]]}}, "notes_on_the_results": {"notes": ["With a gap as narrow as this crystal's, r²SCAN can put the wrong valley lowest, as it does in Ge.", "Through its 6 S, Li shares edges with 4 Li, 2 Cu and 4 Zr, and corners with 1 Cu and 6 Zr. Through its 4 S, Cu shares edges with 2 Li, 2 Cu and 3 Zr, and corners with 1 Li, 2 Cu (Cu–S–Cu 98°) and 3 Zr. Through its 7 S, Zr shares faces with 2 Zr, edges with 4 Li, 3 Cu and 2 Zr, and corners with 6 Li and 3 Cu.", "Started from a learned potential's guess instead, DFT relaxes the crystal into another form, with space group P2_1/m and 18.09 Å³ per atom, which is 4 meV per atom lower.", "Neighbours in that form: Li has 5 S (1 at 2.50, 2 at 2.56 and 2 at 2.59 Å) [LiS₅ square pyramid]. Cu has 4 S (1 at 2.26, 2 at 2.32 and 1 at 2.55 Å), 2 Cu at 2.53 Å and 3 Zr (1 at 3.05 and 2 at 3.19 Å) [CuS₄ tetrahedron, uneven bonds, angles 90 to 119°]. Zr has 6 S (2 at 2.55, 2 at 2.60 and 2 at 2.65 Å) and 3 Cu (1 at 3.05 and 2 at 3.19 Å) [ZrS₆ trigonal prism]. S1 has 3 Li (1 at 2.50 and 2 at 2.56 Å) and 2 Zr at 2.55 Å. S2 has 3 Cu (2 at 2.32 and 1 at 2.55 Å) and 2 Zr at 2.65 Å. S3 has 1 Cu at 2.26 Å, 2 Li at 2.59 Å and 2 Zr at 2.60 Å. The shortest Li–Cu distance is 3.36 Å, Li–Li 3.44 Å, Zr–Zr 3.44 Å and Li–Zr 3.68 Å.", "The other values and the later notes are of the crystal, and not of that form.", "The crystal lies 72 meV per atom above another structure of this formula, one from our own calculations in space group P2_1/m too but with its atoms arranged differently. That structure has a formation energy of −1.397 eV per atom and 18.4 Å³ per atom, and is listed with 12 atoms in its primitive cell. On its own mesh of k-points, that structure's gap is 0.9 eV in r²SCAN (a full calculation, which looks between those k-points, may find it up to 1 eV narrower, or closed).", "No moments survive from a start with parallel spins.", "The band gap is indirect, from Γ to the zone-boundary point k = (0, 0, 0.5). The least direct gap lies at a point near k = (0.01, 0, −0.32). Here k is in the reciprocal axes of the conventional cell."]}, "run_times": {"relaxation_and_ground_state": ["The learned potential PET-MAD, first guess at the structure, which DFT may not use (12 atoms): 18 s on 4 vCPUs (AMD EPYC).", "r²SCAN single point, 7 runs (12 atoms): from 23 s (48 k-points, spin-polarised) to 31 s (168 k-points) on 4 vCPUs (Intel Xeon), summing to 3.2 min.", "r²SCAN relaxation, 2 runs (12 atoms): 11 s (80 k-points, 5 steps) and 18 s (96 k-points, 7 steps) on 16 vCPUs (Intel Xeon).", "r²SCAN relaxation (12 atoms, 48 k-points, 6 steps): 24 s on 4 vCPUs (Intel Xeon).", "r²SCAN single point with band energies (12 atoms, 100 k-points, bands at 185 k-points): 10 s on 16 vCPUs (Intel Xeon).", "r²SCAN single point with band energies (12 atoms, 100 k-points, bands at 31 k-points): 20 s on 4 vCPUs (Intel Xeon).", "Together these used 27 vCPU-minutes."]}}